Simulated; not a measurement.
{"material": "amorphous SiO₂/largely crystalline HfO₂ with an oxide layer of 50% Al and 50% Lu", "family": "dipole layers between amorphous silica and largely crystalline hafnia", "design": {"dopant": "Al", "codopant": "Lu", "share": 50}, "added_cations_1e14_per_cm2": {"Al": 3.63, "Lu": 3.63}, "method": "Learned potentials made this structure. NEP89 quenched the two films, and PET-MAD relaxed them, and then, with every mass set to 25 u, melted the middle of the stack at 5000 K, held it at 3200 K for 4.5 ps, cooled it to 1400 K in 9 ps and then to 100 K, and relaxed it. r²SCAN at 500 eV (PAW, Γ point, dipole correction) then relaxed it for up to 12 steps, towards 0.12 eV/Å. Atoms tagged 0 stayed where the potentials put them, and those tagged 2 moved as one body. The undoped stacks' and crystalline oxides' values were calculated beforehand in the DFT code, with the same PAW files. A threshold shift is the vacuum step of a blank, which is the same stack with a layer of HfO₂, less this stack's.", "check_against_measurements": "This method missed its check: for six elements, differences between mean shifts were 0.32 V off, where 0.25 was allowed and predicting no change gives 0.44. That supports a large change's direction, and not its size. The other quantities are unchecked. Measured with Al alone, in other stacks: +40 mV for each 10¹⁴/cm² (Suarez-Segovia et al., IEEE Electron Device Letters), and +0.12 V for 0.56 nm of its oxide (Zheng et al., IEEE Transactions on Electron Devices, 2022). No measured shift was compared for Lu.", "limits": "There is no silicon channel, gate metal or fixed charge, and the layer was put at the interface by hand. The potentials have no explicit long-range electrostatics. PET-MAD's energies favour large dipoles more than r²SCAN's do, so it probably exaggerates differences between layers. The slab's free faces can set its gap. The melt's height is fixed by an assumed volume for each oxide, which the added thickness mostly repeats.", "note": "This is one small glass. Its step scatters from glass to glass by 0.6 to 1.2 V, depending on the layer, so only the mean of many is a prediction. A state's shares are as the DFT code divides it among the atoms, and another division would give other shares.", "zero_of_the_shifts": "The blank only adds HfO₂ to HfO₂, which should shift nothing, yet its vacuum step lies 0.26 ± 0.05 V from that of the stack with no layer, for an unknown cause. So the zero of these shifts is unsure by about that much, and those from the blank were mostly more negative than the measured ones. This layer's mean shift is negative from the blank and positive from the stack with no layer, so the calculation doesn't show which way it moves a threshold.", "threshold_shift_of_all_cells_V": {"mean": -0.135, "standard_error": 0.084, "cells": 128, "mean_from_the_stack_with_no_layer": 0.13}, "r2SCAN": {"vacuum_step_hafnia_less_silica_eV": 1.142, "slab_gap_eV": 2.231, "highest_filled_state_shares": {"Si": 0.0, "O": 0.88, "Hf": 0.04, "Lu": 0.08, "Al": 0.0}, "lowest_empty_state_shares": {"Si": 0.42, "O": 0.58, "Hf": 0.0, "Lu": 0.0, "Al": 0.0}, "threshold_shift_V": -2.535, "largest_force_left_eV_per_angstrom": 0.079, "dopants": {"Al": {"effective_coordination_number": 3.95, "oxygen_bond_angstrom": 1.766, "share_of_its_oxygens_on_Si": 0.64, "share_of_its_oxygens_on_Hf": 0.36}, "Lu": {"effective_coordination_number": 5.68, "oxygen_bond_angstrom": 2.21, "share_of_its_oxygens_on_Si": 0.32, "share_of_its_oxygens_on_Hf": 0.73}}, "Si_O_Si_bridges": 41, "oxygens_on_one_Si": 13, "O_O_bonds": 0}, "structure_from_the_learned_potentials": {"cell_angstrom": [10.5, 10.5, 29.0], "elements": "Si O O O O O O O O O Si Si O Si O O O O O Si O O Si Si Si O O Si O O O O O Si Si Si Si O O O Si O Si O O Si O Si O O O O O O O Si Si O O Si O Si Si O O Si O O O O O Si Hf Hf O Hf Hf O O O Hf O Hf O O O O O O O O O O O Hf Hf O O O O O O O O O O O Hf O O O Hf O Hf Hf O Hf O O Hf O Hf Hf O O Hf O O Hf O O Hf Hf O Hf O O O Hf O Hf O O Hf Lu O O O Al Lu O O O O O Al Al Lu O O O Lu Al O", "tags": "01001000000011111010000110011010001111010101011010101011001001100001111011121212221222222221112211222112122112121211121212221112211121211112122111111111111111111111", "positions_angstrom": [[1.001, 0.464, 6.45], [0.758, 9.121, 10.196], [0.733, 9.462, 5.824], [10.414, 1.648, 6.109], [3.372, 9.132, 12.931], [9.079, 9.995, 8.788], [3.467, 5.588, 7.663], [7.79, 6.24, 5.462], [2.524, 7.428, 5.837], [0.857, 7.606, 7.775], [3.625, 1.691, 6.914], [9.263, 5.832, 6.045], [9.732, 0.129, 13.68], [4.756, 9.731, 12.319], [7.413, 1.533, 12.972], [7.793, 4.007, 12.365], [7.317, 6.494, 11.764], [1.061, 4.887, 8.012], [1.423, 1.572, 14.04], [0.24, 6.236, 8.405], [2.949, 3.075, 7.401], [9.174, 3.035, 8.142], [0.988, 7.881, 6.173], [7.111, 4.982, 11.256], [3.752, 4.463, 13.739], [4.939, 6.402, 5.514], [7.831, 2.153, 6.084], [10.34, 1.599, 13.672], [0.069, 6.563, 9.952], [4.55, 7.909, 7.595], [4.817, 2.221, 10.156], [6.599, 3.22, 8.142], [0.977, 0.293, 8.056], [2.572, 4.368, 8.275], [8.25, 2.456, 11.992], [0.128, 9.821, 8.972], [0.712, 7.63, 10.999], [7.634, 8.951, 10.598], [10.41, 6.859, 5.453], [5.811, 8.513, 12.352], [3.802, 6.824, 6.63], [7.948, 2.311, 10.371], [9.294, 2.764, 6.518], [5.578, 4.597, 10.891], [5.089, 1.95, 6.246], [6.619, 7.806, 11.172], [3.067, 4.144, 9.799], [7.906, 3.385, 9.119], [3.673, 3.544, 12.306], [3.947, 0.714, 8.148], [5.15, 0.321, 13.491], [9.305, 6.053, 7.669], [9.853, 2.274, 12.236], [6.349, 5.993, 7.624], [2.174, 7.213, 11.384], [4.268, 3.628, 10.817], [7.565, 9.588, 9.118], [6.233, 4.165, 5.688], [9.731, 5.743, 13.656], [6.339, 5.727, 6.018], [6.504, 0.295, 8.892], [4.979, 0.756, 9.48], [10.374, 7.197, 13.712], [2.498, 0.951, 6.003], [7.126, 8.416, 8.099], [6.422, 2.822, 6.555], [9.533, 4.225, 5.793], [7.941, 4.82, 9.845], [5.675, 7.323, 9.927], [1.865, 4.13, 17.858], [4.642, 10.257, 10.75], [5.906, 7.376, 8.33], [1.683, 2.799, 19.4], [8.591, 2.713, 19.372], [5.002, 3.83, 17.614], [8.744, 7.102, 23.119], [7.106, 0.276, 17.493], [1.74, 8.356, 21.534], [5.217, 6.466, 17.761], [1.743, 0.381, 21.729], [3.492, 9.768, 22.018], [5.242, 8.356, 21.536], [7.123, 5.542, 17.995], [10.496, 5.952, 23.542], [3.492, 3.145, 23.489], [8.743, 5.629, 21.732], [10.493, 8.392, 23.491], [5.241, 3.105, 21.533], [6.989, 3.144, 23.488], [6.992, 8.394, 23.494], [3.494, 0.705, 23.543], [3.408, 9.554, 19.771], [3.534, 4.269, 19.866], [7.578, 10.176, 15.397], [3.493, 4.517, 22.018], [10.493, 9.766, 22.02], [0.051, 10.134, 16.202], [6.284, 1.7, 15.919], [10.493, 3.143, 23.487], [6.992, 0.704, 23.547], [1.743, 3.106, 21.533], [7.065, 9.517, 19.898], [0.19, 4.29, 19.879], [3.493, 5.954, 23.545], [0.001, 4.865, 16.203], [8.742, 8.356, 21.536], [5.245, 0.38, 21.728], [10.362, 0.221, 18.191], [6.865, 4.207, 19.792], [5.242, 5.631, 21.729], [3.001, 9.605, 15.966], [6.992, 9.767, 22.022], [1.48, 1.484, 17.723], [1.744, 7.101, 23.116], [5.187, 2.916, 19.449], [8.795, 4.184, 18.134], [8.991, 4.547, 15.037], [8.742, 0.38, 21.733], [8.617, 9.436, 17.847], [5.243, 1.852, 23.116], [7.046, 6.942, 19.521], [8.742, 1.852, 23.118], [5.242, 7.102, 23.118], [6.991, 5.955, 23.542], [5.23, 9.989, 17.752], [3.278, 0.152, 17.861], [8.813, 1.479, 17.708], [10.493, 0.704, 23.543], [1.744, 1.853, 23.116], [0.03, 6.989, 19.63], [10.406, 9.529, 19.896], [1.756, 8.056, 19.51], [6.991, 4.517, 22.018], [10.407, 1.752, 19.678], [10.494, 4.517, 22.017], [3.554, 1.725, 19.229], [6.729, 1.699, 19.026], [8.845, 6.691, 17.802], [8.67, 8.124, 19.41], [1.745, 5.631, 21.726], [10.476, 5.474, 18.209], [3.489, 8.395, 23.488], [8.742, 3.106, 21.534], [3.498, 5.552, 18.225], [1.386, 3.068, 15.923], [10.21, 7.858, 12.222], [1.486, 7.36, 14.102], [1.606, 9.395, 18.034], [6.682, 0.853, 14.394], [5.303, 8.255, 19.34], [2.435, 4.241, 14.626], [1.777, 6.747, 17.637], [9.775, 2.658, 14.826], [3.425, 6.924, 19.646], [3.917, 6.028, 13.314], [9.256, 9.746, 15.093], [2.885, 7.363, 12.978], [3.167, 0.505, 14.505], [3.571, 1.812, 16.143], [4.986, 3.835, 14.581], [9.712, 8.055, 14.9], [1.302, 8.365, 16.137], [5.0, 2.92, 16.054], [7.414, 5.079, 16.014]]}, "structure_after_r2SCAN": {"cell_angstrom": [10.5, 10.5, 29.0], "elements": "Si O O O O O O O O O Si Si O Si O O O O O Si O O Si Si Si O O Si O O O O O Si Si Si Si O O O Si O Si O O Si O Si O O O O O O O Si Si O O Si O Si Si O O Si O O O O O Si Hf Hf O Hf Hf O O O Hf O Hf O O O O O O O O O O O Hf Hf O O O O O O O O O O O Hf O O O Hf O Hf Hf O Hf O O Hf O Hf Hf O O Hf O O Hf O O Hf Hf O Hf O O O Hf O Hf O O Hf Lu O O O Al Lu O O O O O Al Al Lu O O O Lu Al O", "tags": "01001000000011111010000110011010001111010101011010101011001001100001111011121212221222222221112211222112122112121211121212221112211121211112122111111111111111111111", "positions_angstrom": [[1.001, 0.464, 6.45], [0.772, 9.125, 10.187], [0.733, 9.462, 5.824], [10.414, 1.648, 6.109], [3.289, 9.048, 12.79], [9.079, 9.995, 8.788], [3.467, 5.588, 7.663], [7.79, 6.24, 5.462], [2.524, 7.428, 5.837], [0.857, 7.606, 7.775], [3.625, 1.691, 6.914], [9.263, 5.832, 6.045], [9.53, 0.005, 13.51], [4.684, 9.662, 12.247], [7.258, 1.484, 12.878], [7.766, 3.95, 12.36], [7.297, 6.465, 11.764], [1.061, 4.887, 8.012], [1.262, 1.506, 13.832], [0.24, 6.236, 8.405], [2.949, 3.075, 7.401], [9.174, 3.035, 8.142], [0.988, 7.881, 6.173], [7.1, 4.953, 11.261], [3.694, 4.431, 13.624], [4.939, 6.402, 5.514], [7.831, 2.153, 6.084], [10.173, 1.46, 13.539], [-0.007, 6.575, 9.926], [4.55, 7.909, 7.595], [4.806, 2.19, 10.134], [6.599, 3.22, 8.142], [0.977, 0.293, 8.056], [2.572, 4.368, 8.275], [8.146, 2.38, 11.936], [0.123, 9.87, 9.011], [0.676, 7.621, 10.964], [7.625, 8.927, 10.586], [10.41, 6.859, 5.453], [5.776, 8.484, 12.325], [3.802, 6.824, 6.63], [7.842, 2.288, 10.32], [9.294, 2.764, 6.518], [5.577, 4.555, 10.877], [5.089, 1.95, 6.246], [6.612, 7.782, 11.171], [3.08, 4.142, 9.775], [7.906, 3.385, 9.119], [3.592, 3.482, 12.224], [3.947, 0.714, 8.148], [5.034, 0.291, 13.367], [9.305, 6.053, 7.669], [9.74, 2.136, 12.08], [6.349, 5.993, 7.624], [2.13, 7.136, 11.28], [4.263, 3.594, 10.787], [7.565, 9.588, 9.118], [6.233, 4.165, 5.688], [9.612, 5.686, 13.444], [6.339, 5.727, 6.018], [6.504, 0.295, 8.892], [4.974, 0.731, 9.471], [10.273, 7.119, 13.598], [2.498, 0.951, 6.003], [7.126, 8.416, 8.099], [6.422, 2.822, 6.555], [9.533, 4.225, 5.793], [7.949, 4.81, 9.855], [5.675, 7.297, 9.917], [1.687, 4.123, 17.587], [4.606, 10.187, 10.675], [5.906, 7.376, 8.33], [1.502, 2.804, 19.135], [8.409, 2.717, 19.115], [4.858, 3.851, 17.371], [8.539, 7.121, 22.828], [6.934, 0.145, 17.457], [1.535, 8.376, 21.244], [5.007, 6.47, 17.468], [1.538, 0.401, 21.439], [3.288, 9.788, 21.728], [5.038, 8.376, 21.246], [6.908, 5.518, 17.717], [10.291, 5.972, 23.252], [3.288, 3.165, 23.199], [8.538, 5.649, 21.442], [10.288, 8.411, 23.201], [5.036, 3.125, 21.243], [6.784, 3.164, 23.198], [6.787, 8.414, 23.204], [3.289, 0.725, 23.252], [3.213, 9.553, 19.514], [3.332, 4.273, 19.584], [7.384, 10.063, 15.248], [3.288, 4.536, 21.728], [10.288, 9.786, 21.73], [-0.08, 10.169, 15.951], [6.146, 1.654, 15.806], [10.289, 3.163, 23.197], [6.787, 0.724, 23.257], [1.538, 3.126, 21.243], [6.896, 9.564, 19.463], [-0.035, 4.276, 19.58], [3.289, 5.974, 23.255], [-0.187, 4.803, 15.927], [8.537, 8.376, 21.246], [5.04, 0.4, 21.438], [10.197, 0.222, 17.951], [6.68, 4.223, 19.511], [5.037, 5.65, 21.439], [2.841, 9.596, 15.729], [6.788, 9.786, 21.732], [1.307, 1.488, 17.457], [1.54, 7.121, 22.826], [5.005, 2.921, 19.198], [8.589, 4.135, 17.814], [8.788, 4.465, 14.787], [8.537, 0.4, 21.443], [8.542, 9.343, 17.527], [5.039, 1.871, 22.826], [6.847, 6.94, 19.233], [8.538, 1.872, 22.828], [5.037, 7.121, 22.828], [6.786, 5.975, 23.252], [5.009, 9.929, 17.505], [3.106, 0.137, 17.649], [8.593, 1.402, 17.526], [10.289, 0.724, 23.253], [1.539, 1.873, 22.826], [-0.164, 6.963, 19.348], [10.215, 9.51, 19.624], [1.551, 8.036, 19.254], [6.786, 4.537, 21.728], [10.242, 1.751, 19.418], [10.289, 4.537, 21.727], [3.379, 1.731, 18.961], [6.531, 1.693, 18.844], [8.645, 6.644, 17.532], [8.507, 8.077, 19.117], [1.541, 5.651, 21.436], [10.266, 5.448, 17.918], [3.284, 8.415, 23.198], [8.537, 3.126, 21.244], [3.296, 5.546, 17.948], [1.222, 3.041, 15.703], [10.149, 7.875, 12.146], [1.392, 7.248, 13.963], [1.433, 9.394, 17.799], [6.544, 0.795, 14.316], [5.084, 8.209, 19.042], [2.367, 4.248, 14.493], [1.575, 6.73, 17.371], [9.593, 2.55, 14.643], [3.227, 6.915, 19.367], [3.895, 5.985, 13.177], [9.064, 9.663, 14.98], [2.816, 7.286, 12.886], [3.041, 0.513, 14.316], [3.425, 1.815, 15.928], [4.941, 3.785, 14.405], [9.611, 7.981, 14.782], [1.154, 8.374, 15.926], [4.88, 2.875, 15.875], [7.241, 5.078, 15.727]]}, "run_times": ["melt and quench of 2 cells with the learned potential PET-MAD, 64 runs (164 atoms): 1,995 to 9,779 s each on 4 vCPUs (AMD EPYC, Intel Xeon).", "r²SCAN relaxation, 128 runs (164 atoms): 112 to 1,323 s each on 16 vCPUs (AMD EPYC, Intel Xeon).", "HSE06 single point, 4 runs (164 atoms): 465 to 847 s each on 16 vCPUs (AMD EPYC, Intel Xeon)."]}